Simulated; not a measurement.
{"defect": "one of the stack's own Sn–Al bonds", "passivant": "2 F", "place": "0.7 Å into the SnO from interface 1, SnO(001) under amorphous Al₂O₃", "stack": "amorphous Al₂O₃ on SnO(001)", "series": ["the passivants of one bond (at Sn42–Al124, one of the stack's own Sn–Al bonds) in a stack of amorphous Al₂O₃ on SnO(001), by the passivant"], "model": "The clean cell has 221 atoms and is 10.7 × 10.7 Å in the plane. It repeats 15 Å of SnO and 13 Å of amorphous Al₂O₃, with no vacuum. The periodic stack has 15 Å of SnO(001), at its own lattice, and 13 Å of amorphous Al₂O₃, with two abrupt interfaces and no hydrogen. The glass was melted and quenched between the crystal's faces, with springs to keep the crystal whole, on the learned potential NEP89, and then annealed on the learned potential PET-MAD, while a restraint kept the layers from polarising along the normal. This one was chosen from 8 that r²SCAN+rVV10 relaxed, by their energies, gaps, built-in fields and odd coordinations. r²SCAN+rVV10 aged it by keeping whichever of 350 local disturbances lowered it, and relaxed its atoms and its period. Every Sn keeps its four O neighbours, and the outer ones' lone pairs face the glass. Three of those bond to Al, at 2.65 to 2.96 Å, and no other bond crosses. The disorder of so small a cell leaves a built-in field of about 0.2 V/nm in the SnO, in r²SCAN+rVV10. It is one model of many possible local structures.", "method": "Plane-wave PAW DFT in our DFT code, with waves that fade out about a cutoff of 510 eV and end at 561, the one k-point (¼, ¼, ¼) and 0.01 eV of Gaussian smearing. The meta-GGA r²SCAN and the screened hybrid HSE06 each relaxed all the atoms, at a fixed lattice. In this stack r²SCAN has rVV10 and HSE06 has D3(BJ), and the others have no dispersion. The learned potential PET-MAD, which knows no charge, relaxed 36 starts of the bare defect and 54 with the passivant, and proposed their forms. Rough neutral single points, and then the relaxed states' orbitals, suggested which charges could be stable with the Fermi level between about -1.6 and 2.4 eV on HSE06's scale below. No charge past ±4 was tried, nor past ±2 in a cell that differs from the clean one only by an O atom or an added H. r²SCAN relaxed the likeliest forms, and any that were built by rule, with the charge 0 when bare and 0, −1 or −2 with the passivant. In each charge that the bare defect or the passivated one held, it also relaxed any new form among the lowest two that another learned potential found from those forms and 32 or more distortions. For the bare and the passivated defect that search had two rounds, whose starts and forms are counted together, repeats included. The second had more and other distortions, and handed up to twice as many forms to r²SCAN. HSE06 relaxed the lowest of them, and further starts. Each charge's lowest state was then solved again with a free spin and a search for lower electronic states. A charge counts only if it stays at the defect, and its periodic images are removed by this study's own solution of Komsa and Pasquarello's model for layered dielectrics. The single points are only of the charges that HSE06 holds. So small a cell can't show a shallow level. A layer's band edges are calculated apart, in the same functional on a k-mesh, and lined up by the potential at its inner atoms. They are the bulk material's, and lack a thin layer's confinement, though a monolayer's are those of the lone sheet. A crystal's have r²SCAN's shift from spin–orbit coupling, which nothing else has, and a glass's lie in the tails of its bands. No energy has vibrations or temperature.", "known_errors": "Against 10 measured activation energies of H₂'s reaction with dangling bonds and of the H's loss, with zero-point terms, HSE06 was 0.35 eV off on average (16% of their size). That missed our marks, but beat predicting no change between like cases. The others' mean misses were: HISS 0.36 eV (17%), r²SCAN 0.39 eV (18%). At the Si and Ge of a channel, its barriers counted from H₂ in the gas were on average 0.33 eV too low (21%), and its energies to free an H atom 0.48 eV too high (18%). Some of the measured barriers count from H₂ dissolved in the oxide, which could move that first error by 0.1 eV (6%) either way. Those are all in Si, SiGe, SiC or SiO₂, and no other material's, passivant's or step's energy was checked. r²SCAN's anharmonic X–H stretches were on average 2.6% from 12 measured ones, some of them on free surfaces. That failed our check, as it did no better between like cases than predicting no change. Against 10 measured levels of dangling bonds at Si and SiC under SiO₂, HSE06 was 0.58 eV off on average (28% of the gap). That failed our check, as it did no better between like cases than predicting no change. On Si its +1/0 levels were on average 0.31 eV too low (28%), and its 0/−1 levels 0.13 eV too high (12%). On SiC those of a C adatom over a second-layer C, which may not be the measured centre, were 2.01 eV too high (62%). Against 46 measured levels of main-group defects in bulk crystals, placed in the middle of such stacks' channels, HSE06 gave a value for 43, and was 0.13 eV off on average (7% of the gap). That missed our marks, but beat predicting no change between like cases. Against 24 measured levels of transition metals placed likewise, HSE06 was 0.18 eV off on average (13% of the gap). That passed our check. Against 9 measured levels in insulators, which are less surely assigned, HSE06 gave a value for 7, and was 0.54 eV off on average (8% of the insulator's calculated gap), mostly too low. That missed our marks, but beat predicting no change between like cases. Against 36 measured valence offsets at insulators, HSE06 was 0.73 eV off on average (36% of their size), mostly too low. That missed our marks, but beat predicting no change between like cases. HSE06's isotropic hyperfine couplings were a median of 22% from 9 measured ones. That missed our marks, but beat predicting no change between like cases. A 4×4 k-mesh moved r²SCAN's formation energies of seven defects by up to 0.03 eV (about 1%) in a stack on Si that is 12 Å wide, and a Si vacancy's by 0.18 eV (about 5%) in one of 11 Å. The search for forms had one round unless the method says two, and it can miss a lower one, above all in a glass. After one round, a harder search put some charge over 0.1 eV lower in r²SCAN in 18 of 70 random defects, by 0.55 eV on average (19% of those formation energies) and up to 1.3. After two, a third round did so in 8 of 50 others, by 0.47 eV on average (23% of those formation energies) and up to 1.0. A state with fewer than two unpaired electrons had our DFT code's light search for lower electronic states, and its standard one lowered none of 180 such states. In 139 defects, VASP's r²SCAN levels on the same structures differed by 0.02 eV on average (0.8% of the first layer's HSE06 gap). In 73 cases drawn at random, a wider search from another seed found a passivated form over 0.1 eV lower in r²SCAN for 21, by up to 3.44 eV (74% of its binding energy). In 69 cases, VASP's r²SCAN binding energy on the same structures differed by 0.03 eV on average (0.5%).", "notes": ["The lone interstitial: In HSE06's charge +1 it brings the new bond Sn11–F222. In HSE06's charge −1 it brings the new bonds Sn11–F222 and Sn21–F222.", "Bare: No other charge was run, as no form had an orbital at the defect that could take one in that range. This cell can't show a shallow level.", "With the passivant: At a level outside the gap of SnO, one of the two charges would in time give its carrier to those bands. It stays at the defect here, since this thin cell's gap is wider or its own atoms hold it."], "conventions": "Edges, levels and orbitals count from each functional's own valence edge of SnO, where that layer comes nearest to the bare defect, though a lone interstitial inside that layer counts from the edge at its own place. A built-in field makes that edge vary with depth, which moves any energy that changes the charge. A binding energy is what it takes to remove the passivant, and a reaction energy is negative where passivation gives energy off. An energy at an edge or at mid-gap has the Fermi level there in SnO, and each defect in its lowest held charge. Atoms keep their numbers in the clean stack, added ones follow those, and z runs across the layers. Each near atom is at its periodic image nearest the defect, so a bond may cross the cell's edge. An IAO charge is an atom's charge in our DFT code's intrinsic atomic orbitals.", "band_edges_eV": {"HSE06": {"SnO": {"valence": 0.0, "conduction": 0.24}, "amorphous Al₂O₃": {"valence": -3.01, "conduction": 2.43}}, "HISS": {"SnO": {"valence": 0.0, "conduction": 0.4}, "amorphous Al₂O₃": {"valence": -3.61, "conduction": 2.9}}, "TASK": {"SnO": {"valence": 0.0, "conduction": 0.43}, "amorphous Al₂O₃": {"valence": -2.6, "conduction": 3.52}}, "r²SCAN": {"SnO": {"valence": 0.0, "conduction": -0.01}, "amorphous Al₂O₃": {"valence": -2.35, "conduction": 1.95}}, "G₀W₀ from HSE06, in the bulk crystal, on HSE06's scale, with no like correction to the defect's levels": {"known_error": "G₀W₀'s edges aren't shown to be better than the hybrids'. It has no vertex terms or vibrations, its gap of Si is 1.41 eV, or 26% over the 1.12 measured at room temperature, and a start from r²SCAN made seven crystals' gaps 6 to 15% narrower.", "SnO": {"valence": -0.73, "conduction": 0.07}}}, "binding_energy_eV": {"against 2 free F atoms": {"with both in charge 0": {"HSE06": 8.74, "HISS": 8.59, "r²SCAN": 9.21}, "at the valence edge": {"HSE06": 8.74, "HISS": 8.59, "r²SCAN": 9.21}, "at mid-gap": {"HSE06": 8.74, "HISS": 8.59, "r²SCAN": 9.21}, "at the conduction edge": {"HSE06": 8.74, "HISS": 8.59, "r²SCAN": 9.21}}, "against 2 separate atoms of interstitial F, as found at one place 5.5 Å into the SnO": {"at the valence edge, where HSE06 gives that the charge +1": {"HSE06": 2.06, "r²SCAN": 2.11}, "at mid-gap, where HSE06 gives that the charge +1": {"HSE06": 2.31, "r²SCAN": 2.11}, "at the conduction edge, where HSE06 gives that the charge −1": {"HSE06": 2.28, "r²SCAN": 2.11}}}, "reaction_energy_at_mid-gap_eV": {"exchanging atoms with F₂ molecules": {"HSE06": -7.19, "HISS": -7.3, "r²SCAN": -7.49}, "from 2 HF, giving off H₂": {"HSE06": -1.38, "HISS": -1.22, "r²SCAN": -1.86}}, "effect on the gap of SnO": {"bare, it is neutral across the gap; with the passivant, it is neutral across the gap": ["HSE06", "HISS", "TASK"]}, "lowest_held_charges_as_the_Fermi_level_rises_through_that_gap": {"bare": {"HSE06": ["0"], "HISS": ["0"], "TASK": ["0"], "r²SCAN": ["0"]}, "passivated": {"HSE06": ["0"], "HISS": ["0"], "TASK": ["0"], "r²SCAN": ["0"]}}, "charge_transition_levels_eV": {"bare": "No deep level was found.", "passivated": {"0/−2": {"HSE06": 0.33, "HISS": 0.48, "TASK": 0.54, "r²SCAN": 0.13}}}, "agreement_of_the_functionals": {"spread_of_the_binding_energy_at_mid-gap": "0.62 eV, or 7% of HSE06's binding energy", "all_give_the_reaction_with_the_elements_one_sign": true}, "bare_at_mid-gap_in_HSE06": [{"charge": "0", "net_spin_moment_mu_B": 0, "atoms": [{"atom": "Sn42", "bonds_angstrom": {"O94": 2.07, "O82": 2.076, "O71": 2.112, "O81": 2.153, "Al124": 2.662}, "iao_charge": 1.15, "iao_charge_in_the_clean_stack": 1.15}, {"atom": "Al124", "bonds_angstrom": {"O166": 1.848, "O199": 1.86, "O215": 1.898, "O217": 1.977, "Sn42": 2.662}, "iao_charge": 1.04, "iao_charge_in_the_clean_stack": 1.04}], "distances_across_the_defect_angstrom": {"Sn42–Al124": 2.66}, "largest_move_of_a_host_atom_angstrom": {"within 5 Å": 0.01, "beyond": 0.01}, "included_correction_for_periodic_images_eV": 0.0}], "passivated_in_HSE06": [{"charge": "0", "net_spin_moment_mu_B": 0, "atoms": [{"atom": "F222", "bonds_angstrom": {"Al124": 1.879, "Sn42": 2.077}, "bond_angles_degrees": [107.4], "iao_charge": -0.52}, {"atom": "F223", "bonds_angstrom": {"Al124": 1.879, "Sn42": 2.068}, "bond_angles_degrees": [107.7], "iao_charge": -0.52}, {"atom": "Sn42", "bonds_angstrom": {"O94": 2.011, "O82": 2.014, "O71": 2.019, "O81": 2.041, "F223": 2.068, "F222": 2.077}, "iao_charge": 1.78, "iao_charge_in_the_clean_stack": 1.15}, {"atom": "Al124", "bonds_angstrom": {"F223": 1.879, "F222": 1.879, "O215": 1.902, "O166": 1.907, "O199": 1.928, "O217": 1.982}, "iao_charge": 1.35, "iao_charge_in_the_clean_stack": 1.04}], "distances_across_the_defect_angstrom": {"Sn42–Al124": 3.19}, "new_bonds_angstrom": {"Sn42–F222": 2.08, "Sn42–F223": 2.07, "Al124–F222": 1.88, "Al124–F223": 1.88}, "broken_bonds_angstrom": {"Sn42–Al124": 3.19}, "largest_move_of_a_host_atom_angstrom": {"within 5 Å": 0.59, "beyond": 0.25}, "included_correction_for_periodic_images_eV": -0.05, "near_atoms_angstrom": {"F223": [1.12, 0.2, -0.11], "F222": [-1.12, -0.01, 0.28], "Al124": [0.29, -0.44, 1.45], "Sn42": [-0.3, 0.25, -1.61], "O215": [0.7, 1.21, 2.3], "O217": [0.37, -2.42, 1.28], "O81": [1.1, -1.01, -2.41], "O199": [2.14, -0.8, 1.87], "O94": [-1.55, -1.18, -2.26], "O166": [-1.12, -0.94, 2.63], "O82": [0.88, 1.73, -2.31], "O71": [-1.79, 1.51, -2.13], "Sn47": [2.44, -2.35, -1.07], "Al136": [2.46, 0.72, 2.62], "Al143": [-0.59, -2.6, 2.77], "Sn48": [2.2, 3.03, -0.96], "Al134": [1.93, -2.48, 2.26], "Sn43": [-2.93, -2.45, -0.96], "Al114": [-0.27, 2.29, 3.28], "Sn40": [2.52, 0.35, -3.4], "Sn33": [-0.3, -2.56, -3.41], "Al138": [-1.76, -0.15, 4.05], "O219": [0.88, -2.38, 3.78]}}, {"charge": "−2", "net_spin_moment_mu_B": 0, "atoms": [{"atom": "F222", "bonds_angstrom": {"Al124": 1.705}, "iao_charge": -0.57}, {"atom": "F223", "bonds_angstrom": {"Al124": 1.69}, "iao_charge": -0.56}, {"atom": "Sn42", "bonds_angstrom": {"O94": 2.176, "O82": 2.246, "O71": 2.268, "O81": 2.31}, "bond_angles_degrees": [73.3, 73.4, 74.6, 74.8, 115.7, 117.6], "iao_charge": 0.94, "iao_charge_in_the_clean_stack": 1.15}, {"atom": "Al124", "bonds_angstrom": {"O215": 1.684, "F223": 1.69, "F222": 1.705, "O199": 1.804}, "bond_angles_degrees": [103.1, 106.6, 107.5, 111.9, 111.9, 115.5], "iao_charge": 1.35, "iao_charge_in_the_clean_stack": 1.04}, {"atom": "Al119", "bonds_angstrom": {"O200": 1.713, "O188": 1.784, "O181": 1.798, "O177": 1.818}, "bond_angles_degrees": [90.3, 101.3, 105.5, 107.5, 120.5, 126.3], "iao_charge": 1.35, "iao_charge_in_the_clean_stack": 1.34}, {"atom": "O160", "bonds_angstrom": {"Al112": 1.802, "Al121": 1.809, "Al136": 1.825}, "bond_angles_degrees": [99.1, 112.6, 126.5], "iao_charge": -0.89, "iao_charge_in_the_clean_stack": -0.91}, {"atom": "O166", "bonds_angstrom": {"Al138": 1.685, "Al143": 1.695}, "bond_angles_degrees": [125.4], "iao_charge": -0.96, "iao_charge_in_the_clean_stack": -0.9}, {"atom": "O217", "bonds_angstrom": {"Al134": 1.737, "Al143": 1.744}, "bond_angles_degrees": [93.9], "iao_charge": -0.98, "iao_charge_in_the_clean_stack": -0.94}], "distances_across_the_defect_angstrom": {"Sn42–Al124": 3.26}, "new_bonds_angstrom": {"Al124–F222": 1.7, "Al124–F223": 1.69, "Al136–O160": 1.82}, "broken_bonds_angstrom": {"Sn42–Al124": 3.26, "Al119–O160": 2.61, "Al124–O166": 3.69, "Al124–O217": 3.39, "Al136–O215": 2.91}, "largest_move_of_a_host_atom_angstrom": {"within 5 Å": 1.33, "beyond": 1.09}, "localised_orbitals": [{"eV": -1.34, "spin": "both", "filling": 1.0, "share_on_the_near_atoms": 0.63, "largest_shares": {"Sn42": 0.18, "Sn47": 0.15, "Sn41": 0.04, "F223": 0.04}}], "included_correction_for_periodic_images_eV": 0.17}], "higher_forms_with_the_passivant": {"charge 0": {"HSE06": [{"eV_higher": 0.16, "net_spin_moment_mu_B": 0, "new_bonds_angstrom": {"Sn42–F222": 2.18, "Sn42–F223": 2.02, "Al124–F222": 1.79, "Al124–F223": 1.91, "Al136–O160": 1.85}, "broken_bonds_angstrom": {"Sn42–Al124": 3.16, "Al119–O160": 2.71, "Al124–O166": 2.9, "Al136–O215": 2.91}}], "r²SCAN": [{"eV_higher": 0.16, "net_spin_moment_mu_B": 0, "new_bonds_angstrom": {"Sn42–F222": 2.17, "Sn42–F223": 2.02, "Al124–F222": 1.79, "Al124–F223": 1.9, "Al136–O160": 1.86}, "broken_bonds_angstrom": {"Sn42–Al124": 3.13, "Al119–O160": 2.71, "Al124–O166": 2.85, "Al136–O215": 2.87}}, {"eV_higher": 0.23, "net_spin_moment_mu_B": 0, "new_bonds_angstrom": {"Sn42–F222": 1.96, "Sn42–F223": 2.13, "Al124–F223": 1.71}, "broken_bonds_angstrom": {"Sn42–Al124": 3.66}}]}, "charge −2": {"HSE06": [{"eV_higher": 0.25, "net_spin_moment_mu_B": 0, "new_bonds_angstrom": {"Al114–F223": 1.72, "Al124–F222": 1.72, "Al136–O160": 1.83}, "broken_bonds_angstrom": {"Sn42–Al124": 3.05, "Al114–O186": 2.95, "Al119–O160": 2.62, "Al124–O166": 3.23, "Al136–O215": 3.09}}], "r²SCAN": [{"eV_higher": 0.14, "net_spin_moment_mu_B": 0, "new_bonds_angstrom": {"Al114–F223": 1.74, "Al124–F222": 1.73, "Al136–O160": 1.83}, "broken_bonds_angstrom": {"Al114–O186": 2.86, "Al119–O160": 2.61, "Al124–O166": 3.22, "Al136–O215": 3.02, "Al142–O149": 2.47}}, {"eV_higher": 0.18, "net_spin_moment_mu_B": 0, "new_bonds_angstrom": {"Sn42–F223": 2.28, "Al124–F222": 1.78, "Al124–F223": 1.78, "Al136–O160": 1.86}, "broken_bonds_angstrom": {"Sn42–O71": 2.48, "Sn42–Al124": 3.25, "Al119–O160": 2.69, "Al124–O166": 3.22, "Al136–O215": 2.98}}, {"eV_higher": 0.63, "net_spin_moment_mu_B": 0, "new_bonds_angstrom": {"Al114–F223": 2.02, "Al124–F222": 1.72, "Al124–F223": 1.83, "Al136–O160": 2.02}, "broken_bonds_angstrom": {"Sn42–Al124": 3.32, "Al119–O160": 2.8, "Al124–O166": 3.44}}]}}, "charges_tried_and_not_held_with_the_passivant": {"r²SCAN": {"−1": "a hole lay in the stack's own filled states, wholly or in part"}}, "run_times": ["r²SCAN relaxation in our DFT code, 5 runs (221 atoms): 51 to 201 s each on 16 vCPUs (AMD EPYC).", "search of the defect's forms with the learned potential PET-MAD, 6 runs (221 to 223 atoms): 156 to 688 s each on 16 vCPUs (AMD EPYC, Intel Xeon).", "r²SCAN single point with a search for lower states in our DFT code, 2 runs (221 atoms): 106 to 130 s each on 16 vCPUs (AMD EPYC).", "r²SCAN rough single points on the proposed forms in our DFT code, 15 runs (221 to 223 atoms): 48 to 295 s each on 16 vCPUs (AMD EPYC, AMD EPYC 9755, Intel Xeon, Intel Xeon 6975P-C).", "relaxations with a learned potential, and not DFT, 11 runs (221 to 223 atoms): 4 to 17 s each on one shared H100.", "HSE06 relaxation in our DFT code, 2 runs (221 atoms): 338 to 377 s each on 16 vCPUs (AMD EPYC).", "HSE06 single point with a search for lower states in our DFT code (221 atoms): 36 s on one H200.", "HSE06 single point with a search for lower states in our DFT code (221 atoms): 705 s on 32 vCPUs (AMD EPYC).", "HISS single point with a search for lower states in our DFT code, 3 runs (221 to 223 atoms): 50 to 55 s each on one H100.", "HISS single point with a search for lower states in our DFT code (221 atoms): 60 s on one H200.", "TASK single point with a search for lower states in our DFT code, 2 runs (221 atoms): 124 to 172 s each on 16 vCPUs (AMD EPYC).", "r²SCAN relaxation in our DFT code, 37 runs (221 to 223 atoms): 12 to 27 s each on one H100.", "r²SCAN single point with a search for lower states in our DFT code, 5 runs (222 to 223 atoms): 12 to 18 s each on one H100.", "HSE06 relaxation in our DFT code, 7 runs (222 to 223 atoms): 17 to 39 s each on one H100.", "HSE06 single point with a search for lower states in our DFT code, 5 runs (222 to 223 atoms): 35 to 85 s each on one H100.", "TASK single point with a search for lower states in our DFT code, 2 runs (223 atoms): 12 s each on one H100."]}